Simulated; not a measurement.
{"material": "amorphous Ge₂₈Se₃₉S₃₃", "family": "selector and phase-change alloys", "design": {"base": "Ge", "second": "Se", "second_percent": 39, "third": "S", "third_percent": 33, "fourth": null, "fourth_percent": 0}, "nominal_atomic_percent": {"Ge": 28.0, "S": 33.0, "Se": 39.0}, "method": "One cell of this glass, which learned potentials quenched from the melt and DFT then relaxed. One cell's values scatter about the glass's. The melts were cooled under a load, which was chosen to bring six trial glasses near their measured densities. So fast a quench leaves more disorder than a real glass has, and the composition may really crystallise or unmix. VASP then calculated the cells in r²SCAN+rVV10 at one k-point, without spin. A cell counts as relaxed if no force is over 0.15 eV/Å. A learned potential proposes how the ions follow a strain or a field, and directions in which it slides are pinned. That can leave one cell's modulus a fifth too high. The moduli are Voigt's averages, an upper bound. Neighbours are counted within 0.4 Å of the sum of their covalent radii but not across four-membered rings, and their means are over the atoms. The mean bond length averages each kind of bond's median. The formation energy is from the elements' crystals and molecules, whose runs had their own cutoff and k-meshes, with no correction. The electrons' responses are plain r²SCAN's. The spectrum is of independent electrons on a finer mesh, with the empty bands raised by HSE06's shift. Tauc's line is fitted where α is 100,000 to 400,000 per cm. The index is at 1550 nm, from that spectrum alone. The index leaves out the defects' absorption, below the Tauc gap or under 0.25 eV in r²SCAN. A nearly gapless cell's index can be a fifth from the others'.", "check_against_measurements": {"summary": "Against measurements on chalcogenide films and glasses, this method's mean error, and its root-mean-square error in a change, were: density 3% low and 4% (32 cases, and 1 with no value); Young's modulus 14% low and 20% (32 cases); index 7% high and 11% (18 cases); dielectric constant κ 4% high and 24% (8 cases, and 2 with no value); Tauc gap 22% low and 29% (27 cases). Over amorphous materials of all sorts, they were 1% high and 2% for 50 bond lengths, and 1% high and 13% for 53 coordination numbers. Between like materials the Tauc gap did no better than predicting no change. There were too few cases to judge dielectric constant κ. No formation energy or thermal conductivity was compared.", "properties": {"density": {"bar": "met", "least_change_taken_as_resolved": "10%"}, "Young's modulus": {"bar": "missed, with an error in a change of 20%, against a bar of 13% and 44% for predicting no change", "least_change_taken_as_resolved": "22%"}, "refractive index": {"bar": "missed, with an error in a change of 11%, against a bar of 3.5% and 22% for predicting no change", "least_change_taken_as_resolved": "13%"}, "mean bond length": {"bar": "missed, with an error in a change of 2.7% among films, against a bar of 2% and 22% for predicting no change", "least_change_taken_as_resolved": "4%"}, "mean coordination number": {"bar": "missed, with an error in a change of 13% (15% among films), against a bar of 10% and 69% for predicting no change", "least_change_taken_as_resolved": "17%"}}, "failed": {"Tauc gap, between like materials": "an error in a change of 29%, against a bar of 9% and 24% for predicting no change"}}, "atoms_in_the_cell": {"Ge": 28, "S": 33, "Se": 39}, "density_g_per_cm3": 3.271, "youngs_modulus_gpa": 11.324, "mean_coordination": 2.56, "mean_bond_length_angstrom": 2.299, "formation_energy_ev_per_atom": -0.213, "static_dielectric_constant": 6.009, "refractive_index": 2.139, "tauc_gap_ev": 1.917, "bulk_modulus_gpa": 9.194, "shear_modulus_gpa": 4.373, "electronic_dielectric_constant": 4.557, "hse06_gap_between_levels_at_gamma_ev": 2.465, "failures": [], "structure_from_the_learned_potential": {"cubic_cell_side_angstrom": 14.618, "positions_angstrom": {"Ge": [[7.181, 2.16, 1.772], [2.706, 9.34, 14.447], [13.397, 4.461, 1.802], [8.845, 10.435, 12.611], [10.249, 7.181, 5.354], [6.877, 12.989, 7.081], [5.15, 5.786, 9.46], [13.08, 8.525, 7.376], [10.558, 3.432, 9.047], [13.763, 3.249, 13.692], [5.771, 13.875, 2.242], [8.283, 10.102, 5.433], [13.846, 1.925, 4.134], [4.335, 7.946, 11.939], [2.709, 12.068, 2.306], [4.88, 5.041, 6.024], [14.196, 7.952, 1.111], [7.964, 11.537, 10.079], [14.238, 13.141, 3.832], [14.564, 14.593, 6.844], [8.928, 0.314, 9.29], [12.21, 8.934, 13.835], [5.223, 11.401, 4.524], [13.362, 11.448, 6.783], [1.6, 3.122, 6.595], [7.647, 3.346, 10.517], [7.788, 5.06, 3.835], [13.559, 5.061, 8.462]], "S": [[13.851, 7.415, 13.596], [0.566, 5.098, 6.917], [13.687, 0.316, 2.618], [12.015, 4.249, 0.05], [6.233, 11.597, 8.721], [3.092, 2.594, 12.993], [6.206, 3.786, 4.739], [13.024, 1.175, 13.239], [9.489, 5.092, 5.326], [11.768, 10.271, 7.803], [13.736, 13.098, 8.245], [8.443, 3.719, 8.467], [3.139, 0.643, 12.265], [2.917, 6.244, 11.747], [1.705, 8.397, 1.59], [6.92, 0.716, 3.457], [13.669, 6.479, 2.678], [12.438, 3.548, 3.591], [6.072, 6.229, 7.495], [3.205, 10.677, 3.983], [12.697, 9.608, 1.284], [6.105, 9.643, 5.517], [12.93, 1.248, 6.031], [9.659, 12.864, 9.591], [14.384, 0.287, 12.014], [12.471, 7.276, 5.625], [7.139, 11.783, 12.149], [5.014, 13.165, 5.87], [1.202, 13.529, 5.34], [4.549, 8.083, 14.14], [6.445, 11.816, 2.723], [11.688, 4.476, 7.433], [12.494, 12.183, 4.849]], "Se": [[9.201, 9.541, 10.446], [6.306, 7.367, 10.818], [0.713, 3.488, 0.86], [3.39, 10.002, 11.203], [5.068, 3.249, 13.637], [10.29, 7.531, 13.61], [5.005, 3.026, 1.376], [8.039, 1.149, 11.313], [7.31, 0.628, 7.572], [0.381, 9.732, 6.639], [9.871, 7.811, 3.093], [3.535, 6.606, 4.826], [6.821, 7.097, 3.016], [3.593, 11.511, 0.197], [6.224, 14.134, 14.534], [5.329, 3.562, 10.314], [1.326, 1.337, 8.15], [1.46, 9.443, 12.418], [0.388, 11.79, 2.065], [13.74, 3.327, 10.096], [10.901, 4.214, 11.294], [11.094, 1.141, 8.845], [10.672, 11.814, 13.344], [13.429, 7.246, 9.376], [4.603, 6.362, 2.764], [0.235, 4.344, 11.882], [12.435, 10.699, 12.29], [8.847, 3.763, 2.153], [9.539, 10.096, 3.415], [1.495, 2.623, 4.291], [8.841, 12.314, 5.967], [3.889, 3.225, 7.146], [1.504, 14.182, 13.249], [3.454, 14.28, 2.618], [8.395, 8.768, 14.234], [8.721, 4.972, 11.855], [8.957, 8.373, 6.904], [2.807, 6.219, 9.548], [8.129, 0.877, 0.044]]}}, "structure_relaxed_by_dft": {"cubic_cell_side_angstrom": 14.633, "positions_angstrom": {"Ge": [[6.757, 2.116, 1.74], [2.71, 9.073, 0.1], [13.423, 4.051, 1.462], [9.118, 10.052, 12.515], [10.464, 7.302, 5.144], [6.782, 13.12, 7.734], [4.781, 6.45, 9.045], [13.163, 8.513, 7.328], [10.289, 3.759, 8.8], [14.163, 2.904, 13.371], [5.619, 13.738, 2.539], [8.443, 10.066, 6.125], [14.012, 1.625, 3.987], [3.717, 8.459, 11.575], [2.91, 11.509, 2.797], [4.885, 5.076, 5.785], [14.339, 7.436, 0.906], [7.794, 11.936, 10.724], [14.52, 12.859, 4.041], [14.611, 14.593, 6.959], [8.632, 0.835, 9.719], [12.501, 8.171, 13.468], [5.356, 11.368, 5.098], [13.401, 11.48, 6.979], [1.647, 3.04, 6.491], [7.36, 4.176, 10.162], [7.874, 5.256, 3.567], [13.466, 4.919, 8.235]], "S": [[14.183, 6.677, 13.444], [0.348, 4.872, 6.564], [14.104, 14.507, 2.604], [12.224, 3.668, 14.222], [5.906, 12.295, 9.639], [3.192, 3.049, 12.875], [6.505, 3.942, 4.756], [13.731, 0.701, 13.099], [9.954, 5.233, 4.45], [11.792, 10.21, 7.869], [13.648, 13.198, 8.401], [8.196, 3.993, 8.078], [3.678, 1.233, 12.055], [2.18, 6.944, 10.954], [1.738, 7.812, 1.69], [6.667, 0.78, 3.554], [13.355, 6.083, 2.378], [12.455, 2.985, 3.173], [5.942, 6.495, 7.167], [3.342, 10.518, 4.749], [13.138, 9.318, 0.65], [6.266, 9.638, 6.132], [13.039, 1.169, 5.941], [9.334, 13.564, 10.638], [0.545, 14.548, 11.905], [12.695, 7.446, 5.415], [7.416, 11.462, 12.89], [5.061, 13.2, 6.333], [1.338, 13.405, 5.645], [4.108, 7.71, 13.65], [6.531, 11.824, 3.259], [11.584, 4.496, 7.127], [12.629, 12.169, 4.99]], "Se": [[8.947, 9.931, 10.147], [5.658, 8.311, 10.247], [0.906, 3.374, 0.642], [2.996, 10.715, 11.74], [4.796, 3.886, 14.11], [10.576, 6.826, 13.854], [4.503, 2.79, 1.544], [7.709, 2.194, 11.424], [7.198, 0.79, 7.83], [0.471, 9.831, 6.889], [9.914, 8.487, 3.17], [3.483, 6.365, 4.38], [6.907, 7.363, 3.009], [4.261, 10.519, 1.121], [5.772, 13.88, 0.172], [5.039, 4.45, 10.308], [1.408, 1.375, 8.177], [1.237, 10.173, 13.217], [0.596, 11.11, 2.619], [13.396, 3.256, 9.95], [10.614, 4.871, 10.888], [10.794, 1.451, 8.972], [11.212, 11.159, 12.881], [13.463, 7.093, 9.215], [4.841, 6.367, 2.461], [0.547, 3.836, 11.41], [12.345, 9.565, 11.573], [8.372, 3.848, 1.694], [9.636, 10.584, 4.151], [1.604, 2.423, 4.202], [8.896, 12.155, 7.168], [3.932, 3.307, 7.036], [2.433, 14.362, 13.079], [3.284, 13.846, 2.882], [8.757, 8.334, 14.09], [8.522, 5.989, 11.098], [9.232, 7.998, 7.033], [2.452, 6.819, 8.773], [7.571, 0.725, 0.0]]}}, "run_times": ["melt and quench on a learned NEP in LAMMPS, and an anneal on PET-MAD-S 1.6, 6 runs (100 atoms): 745 to 1,167 s each on 4 vCPUs (AMD EPYC, Intel Xeon).", "r²SCAN+rVV10 relaxation in VASP, 6 runs (100 atoms): 338 to 1,662 s each on 16 vCPUs (AMD EPYC, Intel Xeon).", "r²SCAN response to a field in VASP, 4 runs (100 atoms): 1,406 to 2,686 s each on 16 vCPUs (AMD EPYC).", "r²SCAN+rVV10 force constants in VASP, 4 runs (100 atoms): 485 to 995 s each on 16 vCPUs (AMD EPYC).", "r²SCAN+rVV10 elastic constants in VASP, 5 runs (100 atoms): 706 to 1,433 s each on 16 vCPUs (AMD EPYC, Intel Xeon).", "HSE06 levels in VASP, 4 runs (100 atoms): 154 to 248 s each on 16 vCPUs (AMD EPYC, Intel Xeon).", "r²SCAN optical spectrum in VASP, 4 runs (100 atoms): 420 to 1,637 s each on 16 vCPUs (AMD EPYC, Intel Xeon).", "r²SCAN+rVV10 elastic constants in VASP, with no result: 1,865 s on 16 vCPUs (Intel Xeon)."]}